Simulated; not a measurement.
{"formula": "Ca2PtIn8", "space_group": "P4/mmm", "property": "relaxed structure and formation energy", "method": {"name": "r²SCAN", "program": "dft", "known_error": "On alloys and other crystals with few anions or none in our tests, it missed measured formation enthalpies by 0.05 eV per atom and volumes by 1.5% on average. Its competing phases and elements may have used any of our builds. Put on one zero, their energies agreed within 0.13 meV per atom in nine of ten, but about one magnetic run in fifty ended in another state."}, "notes": ["A learned potential took the relaxation's first steps, and DFT finished it. No distortion of lower symmetry was looked for, except any that an order of spins or orbitals brings, so the crystal may be unstable against one.", "The values with spin–orbit coupling rest on a further run, with no atom moved. All the others leave it out.", "The hull is built from a list of measured and predicted phases of these elements, in the same method. Most of those were relaxed by a learned potential and then loosely by DFT, which in a few left the potential's cell as it was.", "In our tests the cohesive energies of 22 transition metals missed by 0.4 eV per atom on average, and a compound carries its elements' errors in proportion.", "The states at the Fermi level are averaged over about 0.1 eV.", "A label such as In1 counts that element's sites, in the structure's order.", "The formation energy is relative to fcc Ca, fcc Pt and tetragonal In.", "Our list of phases has no other structure of this formula, so none was compared."], "values": {"formation_energy_eV_per_atom": -0.474, "energy_above_hull_meV_per_atom": 20, "cohesive_energy_eV_per_atom": 3.11, "band_gap_eV": 0.0, "states_at_fermi_level_per_eV_per_atom": 0.35, "unenhanced_sommerfeld_coefficient_mJ_per_K2_per_mol_of_atoms": 0.83, "density_g_per_cm3": 7.39, "volume_Å3_per_atom": 24.39, "magnetic_order": "none", "formation_energy_with_spin_orbit_eV_per_atom": -0.472, "band_gap_with_spin_orbit_eV": 0.0, "states_at_fermi_level_with_spin_orbit_per_eV_per_atom": 0.34, "dimensions_of_bonding": 3, "is_polar": false, "nearest_neighbours_Å": {"Pt–In": 2.8, "In–In": 3.02, "Ca–In": 3.23}, "neighbours": {"Ca": "12 In (4 at 3.23, 4 at 3.31 and 4 at 3.33 Å)", "Pt": "8 In at 2.80 Å [cube]", "In1": "4 Ca at 3.31 Å and 8 In (4 at 3.33 and 4 at 3.35 Å) [cuboctahedron]", "In2": "8 In (4 at 3.19 and 4 at 3.35 Å) and 4 Ca at 3.33 Å [cuboctahedron]", "In3": "2 Pt at 2.80 Å, 7 In (1 at 3.02, 2 at 3.19 and 4 at 3.33 Å) and 2 Ca at 3.23 Å"}, "shortest_distances_of_other_pairs_Å": {"Ca–Pt": 3.73}, "lowest_mixture_of_other_formulas": [{"formula": "CaIn2", "space_group": "P6_3/mmc", "share_of_atoms": 0.545, "formation_energy_eV_per_atom": -0.594, "structure_is_from": "the Materials Project"}, {"formula": "PtIn4", "space_group": "R-3m", "share_of_atoms": 0.455, "formation_energy_eV_per_atom": -0.373, "structure_is_from": "our own calculations"}], "energy_above_that_mixture_meV_per_atom": 20}, "structure": {"cell": {"a": 4.71, "c": 12.095}, "sites": [["Ca", "2g", 0, 0, 0.3083], ["Pt", "1a", 0, 0, 0], ["In", "2e", 0, 0.5, 0.5], ["In", "2h", 0.5, 0.5, 0.3029], ["In", "4i", 0, 0.5, 0.1249]], "relaxed_in": "r²SCAN", "before_relaxation": {"source": "a calculated one from the Alexandria database", "space_group": "P4/mmm", "cell": {"a": 4.765, "c": 12.144}, "sites": [["Ca", "2g", 0, 0, 0.3087], ["Pt", "1a", 0, 0, 0], ["In", "2e", 0, 0.5, 0.5], ["In", "2h", 0.5, 0.5, 0.3068], ["In", "4i", 0, 0.5, 0.1253]]}}, "notes_on_the_results": {"notes": ["The relaxed crystal is itself among the listed phases, one from Alexandria.", "No moments survive from a start with parallel spins."]}, "run_times": {"relaxation_and_ground_state": ["The learned potential PET-MAD, first guess at the structure, which DFT may not use (11 atoms): 10 s on 4 vCPUs (AMD EPYC).", "r²SCAN single point, 4 runs (11 atoms): from 8 s (128 k-points, light settings) to 19 s (324 k-points) on 4 vCPUs (AMD EPYC), summing to 46 s.", "r²SCAN relaxation, 2 runs (11 atoms, 5 steps): 9 s (128 k-points) and 13 s (324 k-points) on 16 vCPUs (AMD EPYC).", "r²SCAN single point with band energies (11 atoms, 196 k-points, bands at 104 k-points): 15 s on 16 vCPUs (AMD EPYC).", "r²SCAN single point with density of states (11 atoms, 72 k-points, 576-point k-mesh for the density of states): 21 s on 4 vCPUs (AMD EPYC).", "r²SCAN+SOC single point with density of states (11 atoms, 72 k-points, 576-point k-mesh for the density of states): 28 s on 16 vCPUs (AMD EPYC).", "Together these used 22 vCPU-minutes."]}}